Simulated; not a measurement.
{"formula": "Hf3NiAl3Ge2", "space_group": "P-62m", "property": "electric field gradients and quadrupole couplings", "method": {"name": "r²SCAN", "program": "our DFT code", "known_error": "In our tests on 74 crystals, 83 quadrupole couplings of various elements lay typically 10% from the measured ones, and within 25% four times in five, though small ones can be far off."}, "notes": ["The gradients are for atoms at rest. Vzz is the tensor's principal value of largest size. A coupling is the size of eQVzz/h, for the isotope's tabulated quadrupole moment Q (Stone, IAEA, INDC(NDS)-0833, 2021).", "Spin–orbit coupling is left out, which can move the gradients at and beside Hf. In our tests it moved some heavy elements' by next to nothing, and Bi's in Bi₂Se₃ by over half.", "The gradient at Ni is less sure than the known error says. In our repeats of gradients over 0.3 × 10²¹ V/m² that passed our other checks, our DFT code's and VASP's sizes differed by over a quarter at 17 of 48 sites of Ni and 12 of 44 of Ir, against 4% of all others."], "caution": "Some of these results are doubtful; see the notes after them.", "values": {"sites": {"Hf": {"Vzz_1e21_V_per_m2": 5.92, "asymmetry": 0.79, "isotope": "177Hf", "quadrupole_coupling_size_MHz": 482, "highest_NQR_line_MHz": 96.5}, "Ni": {"Vzz_1e21_V_per_m2": -3.76, "asymmetry": 0.0, "isotope": "61Ni", "quadrupole_coupling_size_MHz": 14.7, "highest_NQR_line_MHz": 7.37}, "Al": {"Vzz_1e21_V_per_m2": -1.64, "asymmetry": 0.67, "Vzz_axis": "along c", "isotope": "27Al", "quadrupole_coupling_size_MHz": 5.82, "highest_NQR_line_MHz": 1.62}, "Ge": {"Vzz_1e21_V_per_m2": -5.08, "asymmetry": 0.0, "isotope": "73Ge", "quadrupole_coupling_size_MHz": 24.1, "highest_NQR_line_MHz": 4.01}}}, "structure": {"cell": {"a": 6.706, "c": 3.8}, "sites": [["Hf", "3f", 0.3915, 0, 0], ["Ni", "1a", 0, 0, 0], ["Al", "3g", 0.765, 0, 0.5], ["Ge", "2d", "1/3", "2/3", 0.5]], "relaxed_in": "r²SCAN", "starting_structure": "a calculated one from the Alexandria database"}, "ground_state": {"method": "r²SCAN", "program": "our DFT code", "energy_above_hull_meV_per_atom": 38, "magnetic_order": "none"}, "notes_on_the_results": {"notes": ["By Löwdin's projections, Al's p orbital along the axis of Vzz holds 0.90 electrons, and the two across it 0.72 each on average. These counts move charge from anions to cations, so they compare only between sites with like neighbours, and to about 0.03 electron. In our tests an imbalance of under 0.2 electron followed the gradient poorly.", "At Hf, Ni and Ge, a coarser mesh of k-points may change the gradient by up to a quarter, or by 0.04 × 10²¹ V/m² where it is small."]}, "run_times": {"this_property": ["Our DFT code, r²SCAN single point with electric field gradients (9 atoms, 3,168 k-points): 25 s on 16 vCPUs (AMD EPYC).", "Our DFT code, r²SCAN single point with electric field gradients (9 atoms, 1,700 k-points): 57 s on 4 vCPUs (AMD EPYC).", "Our DFT code, r²SCAN single point (9 atoms, 832 k-points): 39 s on 4 vCPUs (AMD EPYC).", "Together these used 13 vCPU-minutes."]}}